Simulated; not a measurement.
{"material": "amorphous SiO₂/largely crystalline HfO₂ with an oxide layer of Na", "family": "dipole layers between amorphous silica and largely crystalline hafnia", "design": {"dopant": "Na", "codopant": null, "share": 50}, "added_cations_1e14_per_cm2": {"Na": 7.26}, "method": "Learned potentials made this structure. NEP89 quenched the two films, and PET-MAD relaxed them, and then, with every mass set to 25 u, melted the middle of the stack at 5000 K, held it at 3200 K for 4.5 ps, cooled it to 1400 K in 9 ps and then to 100 K, and relaxed it. r²SCAN at 500 eV (PAW, Γ point, dipole correction) then relaxed it for up to 12 steps, towards 0.12 eV/Å. Atoms tagged 0 stayed where the potentials put them, and those tagged 2 moved as one body. The undoped stacks' and crystalline oxides' values were calculated beforehand in the DFT code, with the same PAW files. A threshold shift is the vacuum step of a blank, which is the same stack with a layer of HfO₂, less this stack's.", "check_against_measurements": "This method missed its check: for six elements, differences between mean shifts were 0.32 V off, where 0.25 was allowed and predicting no change gives 0.44. That supports a large change's direction, and not its size. The other quantities are unchecked. No measured shift was compared for Na.", "limits": "There is no silicon channel, gate metal or fixed charge, and the layer was put at the interface by hand. The potentials have no explicit long-range electrostatics. PET-MAD's energies favour large dipoles more than r²SCAN's do, so it probably exaggerates differences between layers. The slab's free faces can set its gap. The melt's height is fixed by an assumed volume for each oxide, which the added thickness mostly repeats.", "note": "This is one small glass. Its step scatters from glass to glass by 0.6 to 1.2 V, depending on the layer, so only the mean of many is a prediction. A state's shares are as the DFT code divides it among the atoms, and another division would give other shares.", "zero_of_the_shifts": "The blank only adds HfO₂ to HfO₂, which should shift nothing, yet its vacuum step lies 0.26 ± 0.05 V from that of the stack with no layer, for an unknown cause. So the zero of these shifts is unsure by about that much, and those from the blank were mostly more negative than the measured ones.", "threshold_shift_of_all_cells_V": {"mean": -1.595, "standard_error": 0.097, "cells": 127, "mean_from_the_stack_with_no_layer": -1.33}, "r2SCAN": {"vacuum_step_hafnia_less_silica_eV": 1.55, "slab_gap_eV": 2.721, "highest_filled_state_shares": {"O": 0.95, "Si": 0.0, "Hf": 0.05, "Na": 0.0}, "lowest_empty_state_shares": {"O": 0.66, "Si": 0.25, "Hf": 0.0, "Na": 0.09}, "threshold_shift_V": -2.978, "largest_force_left_eV_per_angstrom": 0.108, "dopants": {"Na": {"effective_coordination_number": 4.18, "oxygen_bond_angstrom": 2.389, "share_of_its_oxygens_on_Si": 0.58, "share_of_its_oxygens_on_Hf": 0.5}}, "Si_O_Si_bridges": 45, "oxygens_on_one_Si": 7, "O_O_bonds": 0}, "structure_from_the_learned_potentials": {"cell_angstrom": [10.5, 10.5, 28.0], "elements": "O Si Si Si O O O Si O O O Si Si O Si O Si Si Si O Si O O Si O O O Si Si O O O O O Si O O Si O O Si O O O O Si O O Si O O O O Si O Si O O O Si Si O O Si O O O O O O O O O O O O O O O Hf O O O Hf O O O Hf O O Hf O Hf O O O O Hf O O O Hf O O Hf O O Hf Hf Hf O O O Hf O Hf O O O O O Hf Hf Hf Hf O O O Hf Hf O O Hf O O O Hf Hf Hf O Hf O O O Na Na Na O Na O Na O Na Na Na O", "tags": "001111000001101110010001101001100011101001111100110101001111100011011110122121111112121212212111211222211221211221212212121221111222122211212221111111111111", "positions_angstrom": [[3.377, 3.662, 5.843], [4.443, 4.417, 6.827], [7.234, 6.736, 9.025], [5.756, 3.093, 12.01], [6.63, 1.755, 12.206], [2.668, 7.204, 11.514], [4.053, 10.207, 8.291], [3.452, 9.07, 7.288], [10.32, 10.194, 5.656], [0.429, 7.787, 6.94], [9.6, 4.135, 7.154], [3.134, 0.139, 12.042], [4.792, 9.973, 9.741], [0.727, 4.237, 5.199], [3.082, 5.244, 14.738], [6.369, 10.246, 9.425], [1.437, 8.257, 11.214], [1.226, 7.245, 8.288], [0.24, 4.218, 8.273], [5.239, 6.653, 12.184], [5.361, 7.169, 6.771], [0.87, 9.965, 8.111], [9.397, 2.346, 5.166], [8.123, 1.109, 12.252], [0.594, 1.392, 9.993], [4.699, 8.564, 6.384], [8.973, 2.152, 11.266], [9.644, 3.925, 5.567], [10.428, 0.563, 8.786], [2.038, 9.764, 11.174], [9.007, 10.424, 9.158], [4.219, 6.012, 6.704], [7.773, 5.666, 7.798], [6.551, 6.678, 5.779], [2.673, 3.15, 12.3], [5.541, 3.456, 10.408], [10.113, 3.787, 9.691], [0.819, 9.331, 6.611], [2.055, 4.554, 15.783], [2.749, 7.837, 8.126], [1.814, 3.294, 6.046], [8.01, 8.095, 9.579], [2.407, 1.498, 12.55], [4.276, 0.476, 10.9], [10.189, 4.077, 17.131], [4.196, 7.072, 11.021], [6.019, 4.172, 6.434], [0.948, 5.666, 8.384], [7.802, 9.708, 9.899], [4.652, 8.469, 10.341], [9.992, 1.498, 7.533], [8.724, 0.981, 13.689], [1.41, 1.772, 5.635], [4.17, 4.224, 9.913], [2.364, 9.515, 6.16], [7.235, 5.285, 6.289], [3.654, 9.743, 13.289], [2.919, 3.639, 10.718], [0.76, 7.812, 9.769], [10.475, 2.648, 10.853], [6.725, 5.941, 12.126], [4.112, 3.984, 8.351], [5.928, 7.349, 8.299], [10.37, 1.303, 5.952], [7.143, 5.88, 10.418], [0.855, 3.276, 12.021], [1.483, 3.366, 7.644], [8.027, 10.097, 11.479], [7.721, 6.723, 13.044], [6.652, 4.355, 12.535], [4.25, 5.832, 9.993], [8.346, 4.826, 5.172], [8.562, 9.128, 19.1], [3.341, 5.23, 21.017], [10.34, 10.479, 21.014], [8.618, 1.331, 19.173], [6.839, 7.758, 20.827], [6.971, 4.13, 17.005], [3.355, 9.029, 16.702], [3.432, 7.91, 18.659], [5.196, 6.488, 19.087], [8.528, 3.819, 19.024], [5.107, 1.418, 19.169], [10.34, 3.756, 22.403], [1.497, 6.587, 19.199], [8.589, 2.462, 22.774], [8.576, 6.591, 19.181], [1.59, 1.093, 21.296], [1.688, 9.054, 18.735], [5.089, 7.715, 22.782], [3.341, 3.755, 22.399], [1.71, 3.762, 18.678], [5.092, 1.092, 21.297], [7.134, 1.44, 17.07], [2.578, 6.8, 14.486], [1.507, 1.255, 19.162], [3.339, 2.504, 20.813], [6.811, 8.047, 18.645], [4.611, 5.179, 15.255], [1.594, 4.903, 22.833], [3.34, 10.477, 21.011], [8.59, 6.348, 21.314], [1.589, 2.462, 22.767], [10.348, 1.339, 17.115], [2.824, 8.762, 14.851], [8.59, 10.159, 22.83], [10.341, 5.232, 21.021], [8.574, 5.272, 17.652], [10.339, 9.012, 22.409], [10.32, 2.66, 18.681], [1.398, 9.991, 15.206], [5.09, 2.461, 22.769], [10.333, 2.508, 20.816], [8.579, 0.004, 17.587], [5.091, 4.902, 22.832], [10.321, 7.996, 18.718], [10.331, 7.759, 20.828], [8.587, 7.716, 22.789], [2.589, 4.445, 13.353], [6.839, 2.506, 20.814], [3.304, 6.321, 17.349], [8.59, 1.095, 21.299], [6.774, 2.659, 18.576], [5.092, 6.344, 21.31], [6.842, 3.754, 22.402], [5.069, 9.007, 18.805], [10.203, 9.325, 17.166], [4.81, 3.744, 18.239], [3.325, 2.393, 18.682], [3.34, 9.011, 22.406], [6.842, 5.231, 21.019], [1.591, 10.158, 22.828], [1.409, 5.362, 17.52], [5.089, 10.157, 22.828], [1.587, 7.716, 22.781], [8.592, 4.904, 22.834], [5.228, 5.407, 17.222], [1.497, 10.47, 17.281], [6.84, 9.01, 22.408], [10.258, 6.587, 17.207], [1.59, 6.345, 21.311], [6.841, 10.477, 21.014], [3.338, 7.755, 20.825], [6.922, 6.617, 17.082], [0.022, 10.179, 13.541], [0.919, 5.952, 12.979], [0.98, 2.617, 15.513], [4.352, 2.939, 12.704], [5.166, 0.066, 17.195], [2.972, 1.377, 17.014], [8.926, 7.907, 11.769], [7.151, 9.244, 16.959], [7.336, 7.793, 15.152], [7.716, 3.606, 9.514], [7.421, 2.509, 15.133], [0.424, 8.13, 12.423]]}, "structure_after_r2SCAN": {"cell_angstrom": [10.5, 10.5, 28.0], "elements": "O Si Si Si O O O Si O O O Si Si O Si O Si Si Si O Si O O Si O O O Si Si O O O O O Si O O Si O O Si O O O O Si O O Si O O O O Si O Si O O O Si Si O O Si O O O O O O O O O O O O O O O Hf O O O Hf O O O Hf O O Hf O Hf O O O O Hf O O O Hf O O Hf O O Hf Hf Hf O O O Hf O Hf O O O O O Hf Hf Hf Hf O O O Hf Hf O O Hf O O O Hf Hf Hf O Hf O O O Na Na Na O Na O Na O Na Na Na O", "tags": "001111000001101110010001101001100011101001111100110101001111100011011110122121111112121212212111211222211221211221212212121221111222122211212221111111111111", "positions_angstrom": [[3.377, 3.662, 5.843], [4.443, 4.417, 6.827], [7.233, 6.721, 8.996], [5.723, 3.012, 12.012], [6.616, 1.686, 12.219], [2.752, 7.217, 11.524], [4.053, 10.207, 8.291], [3.452, 9.07, 7.288], [10.32, 10.194, 5.656], [0.429, 7.787, 6.94], [9.6, 4.135, 7.154], [3.024, 0.068, 12.008], [4.792, 9.934, 9.749], [0.727, 4.237, 5.199], [2.719, 5.035, 14.551], [6.368, 10.217, 9.415], [1.461, 8.179, 11.244], [1.226, 7.245, 8.288], [0.24, 4.218, 8.273], [5.394, 6.72, 12.178], [5.361, 7.169, 6.771], [0.87, 9.965, 8.111], [9.397, 2.346, 5.166], [8.111, 1.037, 12.228], [0.591, 1.394, 9.97], [4.699, 8.564, 6.384], [8.894, 2.095, 11.188], [9.644, 3.925, 5.567], [10.428, 0.563, 8.786], [1.96, 9.711, 11.076], [9.011, 10.395, 9.137], [4.219, 6.012, 6.704], [7.773, 5.666, 7.798], [6.551, 6.678, 5.779], [2.608, 3.089, 12.184], [5.522, 3.332, 10.386], [10.073, 3.768, 9.665], [0.819, 9.331, 6.611], [1.609, 4.112, 15.326], [2.749, 7.837, 8.126], [1.814, 3.294, 6.046], [8.024, 8.074, 9.51], [2.347, 1.456, 12.483], [4.231, 0.39, 10.915], [9.653, 3.469, 16.748], [4.266, 7.042, 11.048], [6.019, 4.172, 6.434], [0.948, 5.666, 8.384], [7.806, 9.68, 9.89], [4.697, 8.406, 10.285], [9.992, 1.498, 7.533], [8.778, 0.87, 13.625], [1.41, 1.772, 5.635], [4.16, 4.127, 9.926], [2.364, 9.515, 6.16], [7.235, 5.285, 6.289], [3.46, 9.613, 13.231], [2.855, 3.475, 10.576], [0.745, 7.74, 9.792], [10.401, 2.603, 10.824], [6.804, 5.875, 12.05], [4.112, 3.984, 8.351], [5.928, 7.349, 8.299], [10.37, 1.303, 5.952], [7.183, 5.827, 10.355], [0.76, 3.21, 11.991], [1.483, 3.366, 7.644], [8.015, 10.028, 11.464], [7.946, 6.576, 12.868], [6.616, 4.313, 12.462], [4.295, 5.727, 10.111], [8.346, 4.826, 5.172], [8.066, 8.522, 18.785], [2.822, 4.596, 20.688], [9.821, 9.845, 20.685], [8.104, 0.728, 18.866], [6.32, 7.123, 20.498], [6.474, 3.541, 16.739], [2.734, 8.56, 16.414], [2.886, 7.324, 18.35], [4.694, 5.893, 18.783], [8.05, 3.221, 18.714], [4.597, 0.8, 18.827], [9.822, 3.122, 22.074], [0.949, 5.954, 18.845], [8.07, 1.828, 22.446], [8.092, 5.994, 18.868], [1.071, 0.458, 20.968], [1.144, 8.452, 18.457], [4.57, 7.08, 22.454], [2.822, 3.12, 22.071], [1.193, 3.154, 18.29], [4.573, 0.457, 20.968], [6.669, 0.85, 16.77], [2.105, 6.546, 14.398], [0.99, 0.649, 18.824], [2.82, 1.869, 20.485], [6.302, 7.457, 18.346], [4.252, 4.933, 15.019], [1.075, 4.268, 22.505], [2.821, 9.842, 20.682], [8.071, 5.714, 20.985], [1.07, 1.828, 22.439], [9.785, 0.757, 16.799], [2.311, 8.526, 14.531], [8.072, 9.524, 22.502], [9.822, 4.598, 20.693], [8.076, 4.682, 17.358], [9.82, 8.377, 22.081], [9.806, 2.072, 18.354], [0.902, 9.749, 14.895], [4.571, 1.827, 22.44], [9.814, 1.873, 20.487], [8.075, -0.603, 17.303], [4.572, 4.267, 22.504], [9.817, 7.375, 18.389], [9.812, 7.124, 20.499], [8.069, 7.081, 22.46], [2.509, 4.492, 13.012], [6.32, 1.871, 20.486], [2.79, 5.725, 17.063], [8.071, 0.461, 20.971], [6.261, 2.041, 18.275], [4.574, 5.709, 20.982], [6.323, 3.12, 22.073], [4.542, 8.39, 18.434], [9.709, 8.722, 16.793], [4.296, 3.141, 17.926], [2.834, 1.81, 18.367], [2.821, 8.376, 22.077], [6.323, 4.596, 20.69], [1.072, 9.523, 22.499], [0.895, 4.755, 17.15], [4.57, 9.523, 22.5], [1.069, 7.081, 22.452], [8.073, 4.269, 22.506], [4.766, 4.835, 16.988], [0.977, 9.928, 17.041], [6.322, 8.375, 22.08], [9.749, 5.988, 16.845], [1.072, 5.71, 20.982], [6.322, 9.843, 20.685], [2.819, 7.121, 20.497], [6.451, 6.034, 16.809], [-0.988, 9.249, 13.983], [0.335, 5.582, 13.254], [0.895, 1.773, 14.975], [4.288, 2.89, 12.632], [4.684, -0.5, 16.835], [2.448, 0.849, 16.681], [9.227, 7.414, 11.305], [6.652, 8.655, 16.633], [6.632, 7.201, 14.905], [7.672, 3.529, 9.562], [7.907, 2.091, 15.329], [0.465, 7.968, 12.462]]}, "run_times": ["melt and quench of 2 cells with the learned potential PET-MAD, 64 runs (156 atoms): 2,113 to 5,849 s each on 4 vCPUs (AMD EPYC, Intel Xeon).", "r²SCAN relaxation, 127 runs (156 atoms): 108 to 734 s each on 16 vCPUs (AMD EPYC, Intel Xeon).", "HSE06 single point, 4 runs (156 atoms): 373 to 751 s each on 16 vCPUs (AMD EPYC, Intel Xeon)."]}